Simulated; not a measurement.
{"formula": "Sr2CaWO6", "space_group": "I4/m", "property": "point defect", "of": {"defect": "W on Ca's site"}, "method": {"name": "HSE06 supercell at one k-point, with the atoms held where r²SCAN left them after a search in PBEsol, and corrected for its size", "program": "VASP 6.6.1, with our DFT code for the band gap and the permittivities, and pydefect 0.10.1 for the correction"}, "notes": ["Charges from +5 to +2 were calculated, in a supercell of 60 atoms whose images lie 10.0 Å apart. There, at one mean-value k-point, away from Γ, VASP relaxed 13 defect structures with PBEsol, and then, with r²SCAN, the best at each charge that the defect held. A relaxation stops, often at its first step in the second functional, once it is predicted to gain under 4 meV more in the first or 8 meV in the second, and that gain is counted. One that runs out of steps may have up to 50 meV left. The size correction (after Kumagai and Oba) uses a static permittivity of 18 to 32 by axis.", "Each charge's spin was chosen at a k-point that splits degenerate levels, and in PBEsol unless another came close there, so a higher one may be the true one. Only the nearest neighbours are listed, so longer bonds may be left out.", "The remaining notes are on the crystal's structure and ground state.", "A real form can lie above another if it is made at high pressure or temperature. DFT can also misrank two forms, as r²SCAN puts rutile above anatase, and hcp Co above bcc.", "In a wide-gap oxide of Ti, V, Nb, Ta, Mo or W, the gap in r²SCAN is typically 0 to 15% below the measured edge of absorption, by our tests."], "caution": "Some of these results are doubtful; see the notes after them.", "values": {"host_band_gap_eV": 4.53, "stable_charges": null, "transition_levels": [{"charges": "+5/+4", "above_valence_band_eV": 0.85, "below_conduction_band_eV": 3.68}, {"charges": "+4/+3", "above_valence_band_eV": null, "below_conduction_band_eV": null}, {"charges": "+3/+2", "above_valence_band_eV": null, "below_conduction_band_eV": null}, {"charges": "+2/+1", "above_valence_band_eV": null, "below_conduction_band_eV": null}, {"charges": "+1/0", "above_valence_band_eV": null, "below_conduction_band_eV": null}]}, "structure": {"cell": {"a": 5.754, "c": 8.355}, "sites": [["Sr", "4d", 0, 0.5, 0.25], ["Ca", "2a", 0, 0, 0], ["W", "2b", 0, 0, 0.5], ["O", "4e", 0, 0, 0.2694], ["O", "8h", 0.2091, 0.3366, 0]], "relaxed_in": "r²SCAN", "starting_structure": "a calculated one from the Materials Project"}, "ground_state": {"method": "r²SCAN", "program": "our DFT code", "energy_above_hull_meV_per_atom": 17, "magnetic_order": "none"}, "notes_on_the_results": {"notes": ["The perfect crystal gains by a distortion that a defect or a carrier set off in another calculation, so it is probably unstable at 0 K, and these numbers are for the undistorted form.", "VASP then ran HSE06 on five of the defect's structures and on the perfect cell, with the atoms held. Those are the states that were stable in r²SCAN or might become so, with any other spin that lay lowest in PBEsol but that neither of the two could hold, and the hybrid hasn't tested any other charge. The valence-band top is the perfect cell's highest level, moved by r²SCAN's step from its k-point to the true top, and the gap of 4.5 eV is HSE06's by our DFT code. These values leave out spin–orbit coupling, which narrows the ground state's gap by 0.03 eV.", "The study in r²SCAN has these doubts. An electron traps itself beside it by 0.54 eV, and in the perfect crystal by 0.69 eV, so the defect hardly binds it, and the energy and levels at a charge of +3 aren't counted. Whether a charge more negative than +1 is stable isn't known, since that turns on an energy that this method can't give. The hybrid ran only on its structures, so a level beside a charge of +3 and 0 isn't settled here either.", "As the Fermi level rises through the gap, the defect's charge seems to go from +5 to +4, then +3, then +2, then +1, then 0. (+5/+4) lies 0.85 eV above the valence-band top and 3.68 eV below the conduction-band bottom. (+4/+3) isn't settled, and came out 4.07 eV above the valence-band top and 0.46 eV below the conduction-band bottom. (+3/+2) isn't settled, and came out 4.34 eV above the valence-band top and 0.19 eV below the conduction-band bottom. (+2/+1) isn't settled: at a charge of +1, a further electron may well be held like the one before it, but this method can't show by how much. (+1/0) isn't settled: at a charge of +1, a further electron may well be held like the one before it, but this method can't show by how much. It isn't known whether the defect can turn negative.", "Counting from the valence-band top, the study from r²SCAN's energies, in the same gap, has (+5/+4) at 1.00 eV; (+4/+3) at 4.00 eV; (+3/+1) not settled; (+1/0) not settled. That study's energy at a charge of +3 isn't plain r²SCAN's, whose self-interaction tends to spread a carrier. The trapped electron's energy is taken from its orbital, as calculated in the same structure without that carrier. Not all of that study's levels are settled.", "At a charge of +4, it has 6 O at 1.92 to 1.96 Å, where Ca had 6 O at 2.25 to 2.28 Å. At a charge of +3, with one unpaired electron and 75% of the atoms' spin on one W, it has 6 O at 1.90 to 2.06 Å, where Ca had 6 O at 2.25 to 2.28 Å. At a charge of +5, with one unpaired electron and 78% of the atoms' spin on two O, it has 6 O at 1.92 to 1.96 Å, where Ca had 6 O at 2.25 to 2.28 Å. At a charge of +2, with two unpaired electrons and 76% of the atoms' spin on one W, it has 6 O at 1.99 to 2.10 Å, where Ca had 6 O at 2.25 to 2.28 Å.", "At a charge of +5, HSE06 leaves a force of 1.8 eV/Å, net of any in the perfect cell, on an atom, so that state might gain up to some tenths of an eV by relaxing. With self-interaction taken out, the study in r²SCAN traps an electron 0.54 eV from the conduction-band bottom, at a charge of +3. Methods can differ by half an eV or more on such a carrier, even on one structure.", "Where W has a partly filled d or f shell, its levels are less sure, since its structures and spins come from semilocal functionals, and a hybrid too can misplace such a shell. At a charge of +5 the correction for the cell's size is −1.1 eV. It takes the charge as a point, and hasn't been tested here at so high a charge, so what rests on that state is less sure than usual.", "In the study in r²SCAN, the last hole at a charge of +5 is bound hardly more deeply, if at all, than one that traps itself in the perfect crystal, which gains 0.90 eV with its self-interaction avoided. So it may belong or pass to the host, and that charge may not be stable. In such a compound of W, HSE06's gap may be too wide as well as too narrow, and the levels' depths err with it.", "The remaining notes are on the crystal's structure and ground state.", "The crystal lies 17 meV per atom above another structure of this formula, a measured one (COD 2104688) in space group P2_1/c."], "on_the_method": {"known_error": "This sort of defect wasn't checked systematically, but donors' levels deeper than 0.1 eV were 0.3 eV from measured ones on average, and anion vacancies' 0.5 eV."}}, "run_times": {"this_property": ["Our DFT code, HSE06 single point with band energies (10 atoms, 4×4×4 k-mesh, bands at 3 k-points): 25 s on 16 vCPUs (AMD EPYC).", "Our DFT code, r²SCAN single point with band energies (10 atoms, 5×5×5 k-mesh, bands at 4 k-points): 8 s on 4 vCPUs (AMD EPYC).", "Our DFT code, r²SCAN DFPT Γ-point phonons, permittivity and Born charges with their ground state (10 atoms, 4×4×4 k-mesh, further k-points of its own for the field's response): 13 s on 16 vCPUs (AMD EPYC).", "pydefect, finite-size charge corrections, 33 runs: 2 to 3 s each on 4 vCPUs, summing to 76 s.", "Its runs, timed or not, include those on the perfect crystal, and the semilocal search for the defect's structures."]}}